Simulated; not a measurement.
{"formula": "Mg6Pd2Au", "space_group": "P-3m1", "property": "Mössbauer parameters", "of": {"nucleus": "197Au"}, "method": {"name": "r²SCAN", "program": "dft", "known_error": "Those of linear gold(I) were 11 to 38% too small, and those of square-planar gold(III) up to 1.9 mm/s off, most of all where the measured one is near zero."}, "notes": ["Spin–orbit coupling is left out, which can move the gradients at and beside Au. In our tests it moved some heavy elements' by next to nothing, and Bi's in Bi₂Se₃ by over half.", "The line was fitted to shifts from −1.47 to +2.45 mm/s, so one outside that range may be further off."], "values": {"sites": {"Au": {"isomer_shift_mm_per_s": null, "quadrupole_splitting_mm_per_s": 0.42, "Vzz_1e21_V_per_m2": 3.93, "asymmetry": 0, "Vzz_axis": "along c (towards a neighbouring Mg)"}}}, "structure": {"cell": {"a": 4.625, "c": 8.754}, "sites": [["Mg", "2c", 0, 0, 0.3024], ["Mg", "2d", "1/3", "2/3", 0.0926], ["Mg", "2d", "1/3", "2/3", 0.4364], ["Pd", "2d", "1/3", "2/3", 0.7462], ["Au", "1a", 0, 0, 0]], "relaxed_in": "r²SCAN", "starting_structure": "a calculated one from the Alexandria database"}, "ground_state": {"method": "r²SCAN", "program": "dft", "energy_above_hull_meV_per_atom": 57, "magnetic_order": "none"}, "notes_on_the_results": {"notes": ["The parameters are for atoms at rest. Velocities are for the γ ray of 77.3 keV. The splitting has the sign of eQVzz, for the ground level's tabulated quadrupole moment Q of +547 mb (Stone, IAEA, INDC(NDS)-0833, 2021).", "At Au the isomer shift comes out as +5.31 mm/s.", "At Au, a coarser mesh of k-points changes the quadrupole splitting by 0.05 mm/s.", "By Löwdin's projections in the DFT code, Au's d orbitals hold 9.84 electrons, and dxy + dx²−y² − (dxz + dyz)/2 − dz² is −0.01, with z along the axis of Vzz. These counts move charge from anions to cations, so they compare only between sites with like neighbours, and to about 0.03 electron. A positive imbalance makes Vzz more positive, but uneven p orbitals, which aren't counted, often outweigh it.", "The isomer shift is against a source in Pt, from the density at the nucleus by a straight line that is fitted to the measured shifts of 12 sites. It misses those by nearly a fifth of their range, so the shift isn't given as a value."]}, "run_times": {"this_property": ["r²SCAN single point with electric field gradients (9 atoms, 3,000 k-points): 1.8 min on 4 vCPUs (Intel Xeon).", "r²SCAN single point with electric field gradients on a coarser k-mesh as a check (9 atoms, 1,536 k-points): 49 s on 4 vCPUs (Intel Xeon).", "r²SCAN single point (9 atoms, 648 k-points): 25 s on 4 vCPUs (Intel Xeon).", "Together these used 12 vCPU-minutes."]}}